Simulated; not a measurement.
{"formula": "Sc3Ir2In3", "space_group": "P-62m", "property": "Bader charges", "method": {"name": "r²SCAN, with Bader's analysis of the density", "program": "our DFT code", "known_error": "In our tests on over 100 crystals, our DFT code's and VASP's mean charges of an element differed by 0.01 e in the median, and by about 0.3 e at most, in perchlorates, where our DFT code's match a calculation with all the electrons."}, "notes": ["A Bader charge is not an oxidation state: in a salt it's usually smaller, and in an alloy it also counts how the atoms share the space.", "Our own script averages the atoms' charges, and gives any maximum of the density on a bond between two like atoms of a non-metal or metalloid to those atoms.", "Electrons between the atoms, as in an electride, count as an atom's unless the density has a maximum there.", "The values leave out spin–orbit coupling."], "values": {"mean_charges_e": {"Sc": 1.56, "Ir": -1.86, "In": -0.33}, "mean_basin_volumes_Å3": {"Sc": 10.8, "Ir": 26.1, "In": 24.4}}, "structure": {"cell": {"a": 7.499, "c": 3.241}, "sites": [["Sc", "3f", 0.4216, 0, 0], ["Ir", "2d", "1/3", "2/3", 0.5], ["In", "3g", 0.7655, 0, 0.5]], "relaxed_in": "r²SCAN", "starting_structure": "a calculated one from the Alexandria database"}, "ground_state": {"method": "r²SCAN", "program": "our DFT code", "energy_above_hull_meV_per_atom": 12, "magnetic_order": "none"}, "run_times": {"this_property": ["Our DFT code, r²SCAN single point with Bader charges (8 atoms, 735 k-points): 25 s on 4 vCPUs (AMD EPYC)."]}}